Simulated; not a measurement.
{"formula": "CsPbF3", "space_group": "R3c", "property": "spin–orbit splittings at the band edges", "method": {"name": "r²SCAN with spin–orbit coupling", "program": "dft", "known_error": "In our tests on 11 semiconductors with no atom heavier than tellurium, r²SCAN's split-off energies were typically 5% under the measured ones (in Carrier and Wei, arXiv:cond-mat/0403409), while its gaps are usually too narrow, and its spin splittings have had only one test against measurement (Sakano et al., arXiv:1205.3005)."}, "notes": ["The bands, and so the gap, were made self-consistent with spin–orbit coupling, with no atom moved.", "Coordinates of k are in the reciprocal axes of the conventional cell.", "The remaining notes are on the crystal's structure and ground state.", "Without spin–orbit coupling, the gap in r²SCAN of a halide of Tl or Pb is typically about 10% too narrow.", "With spin–orbit coupling a gap in r²SCAN is usually too narrow, so it needn't be nearer the real one than the gap without."], "values": {"r²SCAN_gap_without_the_coupling_eV": 4.1, "r²SCAN_gap_with_the_coupling_eV": 3.08, "valence_top_at": "near k = (0.02, 0.02, 0)", "conduction_bottom_at": "near k = (0.06, 0.06, 0)", "valence_spin_splitting_meV": 31, "valence_spin_splitting_coefficient_α_eV_Å": 0.42, "conduction_spin_splitting_meV": 270, "conduction_spin_splitting_coefficient_α_eV_Å": 1.4}, "structure": {"cell": {"a": 6.911, "c": 16.019}, "sites": [["Cs", "6a", 0, 0, 0], ["Pb", "6a", 0, 0, 0.2495], ["F", "18b", 0.04, 0.4622, 0.008]], "relaxed_in": "r²SCAN", "starting_structure": "a measured one from the Crystallography Open Database"}, "ground_state": {"method": "r²SCAN", "program": "dft", "energy_above_hull_meV_per_atom": 0, "magnetic_order": "none"}, "notes_on_the_results": {"notes": ["Without the coupling, neither edge is a threefold level that lies clear of the other bands, so no split-off energy is given.", "Spins at the valence edge: the band's two branches lie 31 meV apart. The edge lies 0.038 Å⁻¹ from Γ, where time reversal makes them meet, and 7.9 meV higher than the band there. Near Γ they part by 2αk, with a linear coefficient α of 0.42 eV Å across [0 0 1] and next to nothing along it. The spins circle round the point at right angles to k, in Rashba's pattern. Their component along any one axis makes up at most 50% of their squared length, with each direction of k weighted by its splitting squared. Rashba's pattern makes up 100% of the spins' squared length, with the same weights.", "Spins at the conduction edge: the band's two branches lie 267 meV apart. The edge lies 0.101 Å⁻¹ from Γ, where time reversal makes them meet, and 75 meV lower than the band there. Near Γ they part by 2αk, with a linear coefficient α of 1.41 eV Å across [0 0 1] and next to nothing along it. The spins circle round the point at right angles to k, in Rashba's pattern. Their component along any one axis makes up at most 50% of their squared length, with each direction of k weighted by its splitting squared. Rashba's pattern makes up 100% of the spins' squared length, with the same weights."]}, "run_times": {"this_property": ["r²SCAN+SOC single point with band energies (10 atoms, 50 k-points, with a search for the band edges over many further k-points): 22 s on 16 vCPUs (AMD EPYC)."]}}